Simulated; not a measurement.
{"material": "amorphous SiO₂/largely crystalline HfO₂ with an oxide layer of 75% Sm and 25% Rb", "family": "dipole layers between amorphous silica and largely crystalline hafnia", "design": {"dopant": "Rb", "codopant": "Sm", "share": 75}, "added_cations_1e14_per_cm2": {"Rb": 1.81, "Sm": 5.44}, "method": "Learned potentials made this structure. NEP89 quenched the two films, and PET-MAD relaxed them, and then, with every mass set to 25 u, melted the middle of the stack at 5000 K, held it at 3200 K for 4.5 ps, cooled it to 1400 K in 9 ps and then to 100 K, and relaxed it. r²SCAN in our DFT code at 500 eV (PAW, Γ point, dipole correction) then relaxed it for up to 12 steps, towards 0.12 eV/Å. Atoms tagged 0 stayed where the potentials put them, and those tagged 2 moved as one body. The undoped stacks' and crystalline oxides' values were calculated beforehand in our DFT code, with the same PAW files. A threshold shift is the vacuum step of a blank, which is the same stack with a layer of HfO₂, less this stack's. The learned potential is poor for open 4f shells, so it melted Y in place of Sm, and only the DFT relaxation tells the two apart. There Sm is trivalent, with its 4f electrons held in the core, so their levels are left out of the gap.", "check_against_measurements": "This method missed its check: for six elements, differences between mean shifts were 0.32 V off, where 0.25 was allowed and predicting no change gives 0.44. That supports a large change's direction, and not its size. The other quantities are unchecked. No measured shift was compared for Rb. No measured shift was compared for Sm.", "limits": "There is no silicon channel, gate metal or fixed charge, and the layer was put at the interface by hand. The potentials have no explicit long-range electrostatics. PET-MAD's energies favour large dipoles more than r²SCAN's do, so it probably exaggerates differences between layers. The slab's free faces can set its gap. The melt's height is fixed by an assumed volume for each oxide, which the added thickness mostly repeats.", "note": "This is one small glass. Its step scatters from glass to glass by 0.6 to 1.2 V, depending on the layer, so only the mean of many is a prediction. A state's shares are as our DFT code divides it among the atoms, and another division would give other shares.", "caution": "Some of these results are doubtful; see the notes after them.", "zero_of_the_shifts": "The blank only adds HfO₂ to HfO₂, which should shift nothing, yet its vacuum step lies 0.26 ± 0.05 V from that of the stack with no layer, for an unknown cause. So the zero of these shifts is unsure by about that much, and those from the blank were mostly more negative than the measured ones.", "threshold_shift_of_all_cells_V": {"mean": -0.799, "standard_error": 0.088, "cells": 126, "mean_from_the_stack_with_no_layer": -0.53}, "r2SCAN": {"vacuum_step_hafnia_less_silica_eV": 1.633, "slab_gap_eV": 2.306, "highest_filled_state_shares": {"O": 0.95, "Si": 0.02, "Hf": 0.01, "Sm": 0.01, "Rb": 0.0}, "lowest_empty_state_shares": {"O": 0.64, "Si": 0.34, "Hf": 0.0, "Sm": 0.0, "Rb": 0.03}, "threshold_shift_V": -3.218, "largest_force_left_eV_per_angstrom": 0.269, "dopants": {"Rb": {"effective_coordination_number": 6.48, "oxygen_bond_angstrom": 2.981, "share_of_its_oxygens_on_Si": 0.82, "share_of_its_oxygens_on_Hf": 0.24}, "Sm": {"effective_coordination_number": 5.32, "oxygen_bond_angstrom": 2.302, "share_of_its_oxygens_on_Si": 0.42, "share_of_its_oxygens_on_Hf": 0.73}}, "Si_O_Si_bridges": 41, "oxygens_on_one_Si": 13, "O_O_bonds": 0}, "structure_from_the_learned_potentials": {"cell_angstrom": [10.5, 10.5, 29.0], "elements": "O O Si O O O O Si O O O Si O O O Si O Si Si O O O O O O O Si O Si Si O O O Si O O Si O Si O Si O O O O Si O O Si O Si O O O O Si O O Si O O Si Si O O Si Si O Si Si O O O Hf O Hf O Hf Hf Hf Hf Hf O O O O O Hf O O O O O O O Hf O Hf O Hf O Hf O O Hf O Hf O Hf O O O Hf O O O O Hf O O O O O Hf O Hf Hf O O O Hf O Hf O O O O Hf O Hf O O O O Sm Rb Rb O Sm O O O O O O Sm Sm O Sm O O Sm", "tags": "011101100111100111110100110110010101000001100110000011000111101100001101111222121222221211121211222122211122121111222122121211211211111122222121111111111111111111", "positions_angstrom": [[8.967, 6.445, 8.044], [9.54, 2.187, 9.912], [1.141, 1.742, 12.924], [5.092, 6.81, 9.56], [9.405, 0.626, 7.93], [2.143, 6.478, 14.802], [9.583, 4.687, 10.23], [9.169, 3.607, 6.175], [5.308, 5.463, 5.216], [6.012, 3.318, 13.086], [3.001, 9.494, 15.518], [1.811, 9.823, 16.527], [5.813, 8.609, 11.397], [7.286, 8.563, 7.807], [1.901, 3.538, 7.457], [1.885, 10.056, 10.994], [8.266, 0.039, 10.14], [2.023, 4.32, 8.847], [9.662, 10.293, 9.327], [2.848, 9.701, 9.66], [4.008, 9.13, 7.296], [3.588, 4.752, 9.056], [6.119, 5.39, 7.649], [0.86, 5.498, 8.717], [7.719, 8.632, 13.188], [7.726, 2.214, 11.667], [3.455, 10.267, 8.292], [7.042, 5.491, 14.252], [6.284, 9.296, 12.849], [6.698, 5.622, 6.097], [3.082, 10.198, 5.134], [0.474, 10.339, 10.198], [2.336, 0.606, 7.468], [8.041, 1.65, 10.236], [7.866, 4.524, 5.75], [1.444, 3.399, 10.024], [9.377, 0.523, 6.303], [7.292, 7.122, 5.741], [1.704, 3.716, 5.854], [3.676, 7.601, 5.001], [1.979, 0.696, 5.873], [6.298, 0.473, 12.951], [7.656, 7.31, 10.067], [3.804, 6.419, 7.181], [4.608, 0.813, 8.815], [5.892, 4.968, 13.196], [5.275, 2.752, 6.999], [8.884, 2.026, 5.85], [8.414, 7.812, 8.718], [9.402, 3.874, 7.76], [4.685, 5.792, 8.372], [0.396, 0.261, 5.725], [0.132, 0.778, 13.692], [0.167, 2.967, 12.209], [2.661, 4.949, 5.291], [9.754, 5.168, 8.665], [0.123, 4.007, 5.492], [2.091, 8.865, 12.029], [7.008, 1.98, 13.095], [6.058, 5.889, 11.82], [0.621, 8.663, 16.284], [7.172, 8.71, 6.173], [10.433, 3.32, 10.671], [6.88, 2.103, 9.171], [8.358, 9.813, 5.804], [4.127, 9.036, 5.68], [3.829, 6.07, 5.598], [2.122, 2.226, 5.297], [6.17, 7.152, 10.758], [5.58, 1.957, 8.259], [5.762, 9.239, 5.508], [9.71, 8.719, 8.856], [0.365, 6.908, 20.245], [7.327, 3.562, 18.559], [1.132, 0.753, 16.415], [3.85, 9.486, 22.464], [0.348, 5.605, 23.944], [2.097, 1.65, 23.568], [0.656, 6.521, 16.082], [7.345, 4.242, 22.474], [5.401, 6.12, 19.976], [2.098, 6.902, 23.572], [9.088, 5.653, 21.993], [7.35, 8.05, 23.999], [9.086, 0.402, 21.981], [0.348, 8.048, 23.995], [3.896, 9.763, 20.397], [0.348, 4.239, 22.47], [7.364, 10.12, 20.34], [2.035, 3.938, 18.481], [8.689, 2.279, 19.258], [5.601, 8.372, 22.184], [6.585, 7.191, 16.519], [2.097, 5.652, 21.989], [9.133, 4.626, 18.204], [7.76, 7.559, 14.884], [7.345, 2.797, 23.997], [7.347, 9.488, 22.465], [9.094, 3.126, 22.181], [9.141, 5.894, 19.818], [9.097, 8.372, 22.181], [0.347, 9.487, 22.466], [7.342, 0.355, 23.939], [0.187, 4.396, 20.245], [7.478, 8.527, 17.913], [0.373, 9.734, 20.385], [9.093, 1.652, 23.567], [5.596, 3.126, 22.183], [2.178, 0.276, 19.821], [5.599, 5.654, 21.991], [4.02, 3.672, 16.542], [3.637, 6.872, 19.691], [0.101, 3.165, 18.307], [3.569, 1.464, 19.078], [3.849, 0.352, 23.938], [2.099, 3.123, 22.178], [0.348, 2.796, 23.99], [9.222, 0.505, 19.883], [5.595, 0.403, 21.979], [3.848, 8.047, 23.995], [5.92, 9.804, 18.103], [2.098, 8.373, 22.18], [7.116, 3.836, 16.565], [5.599, 6.901, 23.577], [9.097, 9.878, 18.274], [3.982, 3.344, 18.557], [5.596, 1.648, 23.568], [7.374, 4.662, 20.305], [3.847, 4.379, 20.346], [0.34, 0.355, 23.937], [5.512, 0.319, 19.708], [9.09, 7.197, 18.213], [1.98, 5.684, 19.754], [9.343, 6.411, 15.181], [1.442, 6.499, 17.914], [6.922, 7.292, 19.534], [7.344, 5.606, 23.955], [9.096, 6.903, 23.577], [3.844, 2.795, 23.997], [3.848, 4.239, 22.471], [2.095, 0.4, 21.985], [4.516, 5.241, 14.023], [3.848, 5.605, 23.946], [5.52, 4.874, 18.384], [0.33, 8.368, 18.636], [5.12, 0.709, 15.82], [1.181, 7.821, 7.165], [9.575, 2.391, 16.714], [8.913, 3.98, 15.388], [8.155, 9.181, 15.948], [5.882, 2.211, 18.942], [2.051, 0.982, 11.756], [2.193, 2.557, 13.805], [0.61, 4.483, 15.98], [2.153, 9.623, 18.149], [2.599, 4.19, 14.965], [5.608, 5.25, 16.155], [0.618, 1.555, 19.416], [9.636, 0.491, 15.588], [7.999, 2.066, 14.352], [5.232, 8.718, 13.925], [3.114, 8.222, 13.834]]}, "structure_after_r2SCAN": {"cell_angstrom": [10.5, 10.5, 29.0], "elements": "O O Si O O O O Si O O O Si O O O Si O Si Si O O O O O O O Si O Si Si O O O Si O O Si O Si O Si O O O O Si O O Si O Si O O O O Si O O Si O O Si Si O O Si Si O Si Si O O O Hf O Hf O Hf Hf Hf Hf Hf O O O O O Hf O O O O O O O Hf O Hf O Hf O Hf O O Hf O Hf O Hf O O O Hf O O O O Hf O O O O O Hf O Hf Hf O O O Hf O Hf O O O O Hf O Hf O O O O Sm Rb Rb O Sm O O O O O O Sm Sm O Sm O O Sm", "tags": "011101100111100111110100110110010101000001100110000011000111101100001101111222121222221211121211222122211122121111222122121211211211111122222121111111111111111111", "positions_angstrom": [[8.967, 6.445, 8.044], [9.518, 2.238, 9.943], [1.097, 1.704, 12.898], [5.047, 6.93, 9.448], [9.405, 0.626, 7.93], [1.93, 6.79, 14.839], [9.583, 4.724, 10.231], [9.169, 3.607, 6.175], [5.308, 5.463, 5.216], [5.712, 3.581, 12.858], [2.667, 9.728, 15.547], [1.383, 10.137, 16.432], [5.716, 8.822, 11.216], [7.286, 8.563, 7.807], [1.901, 3.538, 7.457], [1.821, 10.074, 10.945], [8.216, 0.131, 10.146], [2.026, 4.322, 8.848], [9.603, 10.329, 9.345], [2.804, 9.691, 9.624], [4.008, 9.13, 7.296], [3.595, 4.752, 9.054], [6.119, 5.39, 7.649], [0.86, 5.498, 8.717], [7.629, 9.052, 13.041], [7.537, 2.441, 11.524], [3.455, 10.267, 8.292], [6.558, 5.784, 14.218], [6.171, 9.588, 12.642], [6.698, 5.622, 6.097], [3.082, 10.198, 5.134], [0.454, 10.428, 10.122], [2.336, 0.606, 7.468], [7.992, 1.749, 10.198], [7.866, 4.524, 5.75], [1.433, 3.4, 10.003], [9.377, 0.523, 6.303], [7.292, 7.122, 5.741], [1.704, 3.716, 5.854], [3.676, 7.601, 5.001], [1.979, 0.696, 5.873], [5.992, 0.751, 12.686], [7.604, 7.37, 10.052], [3.804, 6.419, 7.181], [4.608, 0.813, 8.815], [5.534, 5.217, 13.08], [5.189, 2.713, 6.938], [8.884, 2.026, 5.85], [8.414, 7.812, 8.718], [9.402, 3.874, 7.76], [4.685, 5.792, 8.372], [0.396, 0.261, 5.725], [-0.067, 0.79, 13.468], [0.244, 3.065, 12.215], [2.661, 4.949, 5.291], [9.754, 5.168, 8.665], [0.123, 4.007, 5.492], [1.921, 8.827, 11.909], [6.704, 2.252, 12.913], [5.885, 6.099, 11.72], [0.14, 9.051, 16.069], [7.172, 8.71, 6.173], [10.436, 3.362, 10.688], [6.913, 2.124, 9.012], [8.358, 9.813, 5.804], [4.127, 9.036, 5.68], [3.829, 6.07, 5.598], [2.122, 2.226, 5.297], [6.077, 7.327, 10.675], [5.576, 1.925, 8.179], [5.762, 9.239, 5.508], [9.673, 8.746, 8.906], [-0.32, 7.315, 20.139], [6.558, 4.028, 18.542], [0.796, 1.096, 16.222], [3.096, 9.975, 22.387], [-0.405, 6.094, 23.867], [1.344, 2.139, 23.49], [0.214, 6.886, 15.849], [6.592, 4.731, 22.397], [4.538, 6.631, 19.874], [1.345, 7.391, 23.495], [8.335, 6.141, 21.915], [6.597, 8.539, 23.922], [8.332, 0.891, 21.904], [-0.406, 8.537, 23.918], [3.172, 10.213, 20.319], [-0.406, 4.728, 22.392], [6.61, 10.538, 20.224], [1.279, 4.326, 18.373], [7.943, 2.734, 19.196], [4.847, 8.861, 22.106], [5.916, 7.705, 16.35], [1.343, 6.14, 21.912], [8.426, 5.047, 18.07], [7.205, 8.047, 14.806], [6.592, 3.286, 23.92], [6.594, 9.977, 22.387], [8.341, 3.615, 22.103], [8.487, 6.238, 19.799], [8.343, 8.861, 22.103], [-0.407, 9.976, 22.388], [6.589, 0.844, 23.861], [-0.529, 4.777, 20.205], [6.614, 9.091, 17.805], [-0.387, 10.138, 20.28], [8.34, 2.14, 23.489], [4.842, 3.614, 22.106], [1.452, 0.64, 19.728], [4.846, 6.143, 21.913], [3.328, 4.036, 16.462], [2.75, 7.321, 19.562], [-0.623, 3.536, 18.355], [2.809, 1.87, 18.95], [3.096, 0.841, 23.86], [1.346, 3.612, 22.1], [-0.406, 3.284, 23.912], [8.468, 0.924, 19.797], [4.841, 0.892, 21.902], [3.095, 8.536, 23.917], [5.24, 10.558, 17.868], [1.344, 8.861, 22.103], [6.361, 4.13, 16.541], [4.846, 7.39, 23.5], [8.344, 10.378, 18.136], [3.233, 3.756, 18.494], [4.842, 2.137, 23.49], [6.627, 5.257, 20.197], [3.047, 4.832, 20.253], [-0.414, 0.844, 23.86], [4.763, 0.782, 19.609], [8.012, 7.718, 18.556], [1.236, 6.073, 19.673], [8.774, 6.912, 15.25], [0.55, 6.778, 17.755], [5.516, 8.091, 19.191], [6.591, 6.094, 23.877], [8.343, 7.392, 23.499], [3.091, 3.284, 23.919], [3.094, 4.728, 22.394], [1.341, 0.889, 21.907], [4.065, 5.492, 13.704], [3.094, 6.094, 23.869], [4.761, 5.326, 18.312], [-0.502, 8.769, 18.449], [4.463, 1.363, 15.557], [1.302, 7.896, 7.477], [9.153, 2.771, 16.645], [8.297, 4.428, 15.405], [7.58, 9.623, 15.851], [5.11, 2.747, 19.073], [2.039, 0.98, 11.709], [2.186, 2.383, 13.833], [0.05, 4.911, 15.447], [1.502, 9.953, 18.08], [2.066, 4.37, 14.695], [4.912, 5.708, 16.067], [-0.125, 1.929, 19.384], [9.226, 0.809, 15.433], [7.639, 2.356, 14.201], [5.23, 8.896, 13.782], [2.99, 8.425, 13.835]]}, "notes_on_the_results": {"known_limit": "Where our DFT code holds a lanthanide's 4f shell in the core, it uses pslibrary's PAW files with an added f projector. That projector was set by agreement with VASP, so a repeat in VASP isn't wholly independent. "}, "run_times": ["melt and quench of 2 cells with the learned potential PET-MAD, 64 runs (162 atoms): 2,104 to 6,999 s each on 4 vCPUs (AMD EPYC, Intel Xeon).", "r²SCAN relaxation in our DFT code, 127 runs (162 atoms): 196 to 1,359 s each on 16 vCPUs (AMD EPYC, Intel Xeon).", "HSE06 single point in our DFT code, 4 runs (162 atoms): 490 to 1,117 s each on 16 vCPUs (AMD EPYC, Intel Xeon)."]}